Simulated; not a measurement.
{"formula": "Sc2W3Si4", "space_group": "Pnma", "property": "vacancy", "of": {"defect": "W vacancy", "site": ["W", "8d", 0.17, 0.6239, 0.3346], "charge": 0}, "method": {"name": "r²SCAN supercell, relaxed in a fixed cell", "program": "dft", "known_error": "In 25 pure metals the vacancy's energy was 0.3 eV from the measured one on average and up to 1.1 eV off; no alloy or metallic compound was checked, and of magnetic compounds only two oxides, whose O vacancies were 0.3 and 0.9 eV too high."}, "notes": ["It is in a supercell of 72 atoms that repeats every 9.4 Å.", "In the compound the chemical potential of W is at most its element's, and wherever it is lower, the vacancy costs less by as much.", "An element's sites are numbered in the order in which the structure lists them.", "The values leave out spin–orbit coupling."], "values": {"formation_energy_with_its_atom_put_in_its_element_eV": 1.65, "the_same_with_no_atom_moved_eV": 2.17, "element_as": "bcc W (space group Im-3m)", "change_of_net_moment_muB": 0.0}, "structure": {"cell": {"a": 6.534, "b": 12.61, "c": 6.766}, "sites": [["Sc", "8d", 0.004, 0.0921, 0.1696], ["W", "4c", 0.1636, 0.25, 0.4965], ["W", "8d", 0.17, 0.6239, 0.3346], ["Si", "4c", 0.033, 0.25, 0.8793], ["Si", "4c", 0.2982, 0.25, 0.1411], ["Si", "8d", 0.1657, 0.0443, 0.5376]], "relaxed_in": "r²SCAN", "starting_structure": "a calculated one from the Materials Project"}, "ground_state": {"method": "r²SCAN", "program": "dft", "energy_above_hull_meV_per_atom": 0, "magnetic_order": "none"}, "notes_on_the_results": {"notes": ["Of the sites that DFT relaxed, the cheapest is W2.", "Relaxing moves the nearest atoms: 6 Si by 0.06 to 0.22 Å inwards; 1 W by 0.01 Å outwards.", "A learned potential (PET-OMat) gave DFT its first guesses, and found no other low minimum by pushing the atoms around this vacancy. Also relaxed: W1, 1.06 eV higher (its largest move is Si's 0.10 Å). That comparison is only on the relaxation's coarser k-points."]}, "run_times": {"this_property": ["The learned potential PET-OMat, relaxations of a supercell with a vacancy (71 atoms, 2 defect positions): 36 s on 16 vCPUs (AMD EPYC).", "r²SCAN relaxation in a fixed cell, 3 runs (16 k-points): from 78 s (71 atoms, 5 steps) to 2.3 min (72 atoms, 5 steps) on 16 vCPUs (Intel Xeon), summing to 4.9 min.", "r²SCAN single point, 5 runs (71 atoms): from 50 s (16 k-points, spin-polarised) to 8.9 min (144 k-points) on 16 vCPUs, summing to 15 min.", "r²SCAN single point, 2 runs: 33 s (71 atoms, 16 k-points) and 34 s (36 atoms, 288 k-points) on 16 vCPUs (AMD EPYC).", "r²SCAN single point, 2 runs: 27 s (36 atoms, 32 k-points) and 60 s (71 atoms, 16 k-points) on 4 vCPUs.", "Together these used 5.8 vCPU-hours.", "Its runs, timed or not, include those on the perfect crystal, but not any shared ones behind its element's energy."]}}